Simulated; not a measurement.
{"formula": "EuPb3", "space_group": "Pm-3m", "property": "optical response and colour of a metal", "method": {"name": "r²SCAN", "program": "dft", "known_error": "In our tests on 21 metals, its reflectance near 633 nm missed the measured one by 4 percentage points in the median, but by 19 to 28 in copper, TiN and AuAl₂, and in an earlier test by 38 in VN."}, "notes": ["The spectrum is that of independent particles, without local fields or spin–orbit coupling. The free electrons' damping isn't calculated, but taken as 0.1 eV. The transitions between bands are smeared by 0.1 eV, and their lifetimes, which would smooth peaks and dips, are left out.", "A reflectance is a flat surface's at normal incidence, and the colour is that of its mirror reflection in daylight. They and ε are means over polarisations. The film is free-standing and has that mean ε, and the sunlight is AM1.5G. The sphere is far smaller than the wavelength, and a value for a range is a mean over photon energy.", "The lowest plasmon is taken as the first energy at which ε₁ rises through zero with an ε₂ under 2, or under 5 if that zero is sharp. The strongest peak of energy loss can lie far higher. Over 8 eV ε₁ often grazes zero, so the plasmon can be many eV wide, and another zero could have counted. Its energy hasn't been tested against measurement.", "The remaining notes are on the crystal's structure and ground state.", "r²SCAN puts Eu's filled 4f levels too high, which narrows the gap of a compound of divalent Eu or closes it, and its volume can be 5% too small.", "r²SCAN can choose the wrong magnetic order in a metal."], "caution": "Some of these results are doubtful; see the notes after them.", "values": {"unscreened_plasma_energy_of_free_electrons_eV": 3.84, "least_unscreened_plasma_energy_over_polarisations_eV": 3.74, "lowest_plasmon_eV": 12.53, "interband_onset_eV": null, "reflectance_percent": {"450 nm": 76, "550 nm": 79, "633 nm": 82, "650 nm": 82}, "permittivity_at_633_nm": {"ε1": -28, "ε2": 19}, "interband_ε2": {"0.5 eV": 134, "0.75 eV": 111, "1 eV": 81, "1.25 eV": 64, "1.5 eV": 46, "2 eV": 17, "3 eV": 6.4, "5 eV": 5.3}, "plasmonic_quality_−ε1/ε2_at_633_nm": 1.5, "colour_CIELAB": {"L*": 91, "a*": 1, "b*": 3, "C*": 3}, "sunlight_absorbed_by_an_opaque_piece_percent": 22, "daylight_through_a_10_nm_film_percent": 21, "absorption_of_a_small_sphere_in_water_um2_per_um3": {"400 to 700 nm": 12, "700 to 1350 nm": 2.0}, "mean_interband_ε2_from_800_to_2500_nm": 84}, "structure": {"cell": {"a": 4.932}, "sites": [["Eu", "1a", 0, 0, 0], ["Pb", "3c", 0, 0.5, 0.5]], "relaxed_in": "r²SCAN", "starting_structure": "a measured one from the Crystallography Open Database"}, "ground_state": {"method": "r²SCAN", "program": "dft", "energy_above_hull_meV_per_atom": 0, "magnetic_order": "antiferromagnetic"}, "notes_on_the_results": {"notes": ["The free electrons' plasma energy is 3.84 eV (3.9 along a, 3.9 along b and 3.7 along c). With the transitions between bands, the lowest plasmon lies at 12.53 eV, where the mean ε₁ rises through zero and ε₂, with the free electrons' part, is 0.49.", "Up to 8 eV, the mean ε₂ of the transitions between bands has a local peak of 6.6 at 5.4 eV. It is already over 1 at 0.3 eV, the lowest energy that is looked at, so no onset is given. A clear window, in which it stays under 1 just above the plasmon, is looked for only where the plasmon lies under 5 eV.", "The absorption of a small sphere of it in water has no strong, clear peak between 0.5 and 5 eV, but rises to 94 μm² per μm³ by 5 eV. The sphere's plasmon needs ε₁ near −3.5 and a small ε₂.", "These are the figures of the magnetic order that is given, and can change much with that order. The plasma energy and colour can be far off if the moments are false. Its magnetic order, with its orbitals, has less symmetry than the structure, and so adds to any difference between polarisations. Domains, or warmth, would average that part out. r²SCAN misplaces the f levels of Eu, so the transitions from or to them are unreliable.", "The remaining notes are on the crystal's structure and ground state.", "Learned potentials relaxed some other structures of this formula and put them higher, and DFT didn't calculate them, so one may still be lower.", "Spin–orbit coupling takes the ground state's density of states at the Fermi level from 0.27 to 0.40 per eV per atom."]}, "run_times": {"this_property": ["r²SCAN single point with independent-particle optics (8 atoms, 1,024 k-points, 89 empty bands, spin-polarised): 24 min on 16 vCPUs (AMD EPYC)."]}}